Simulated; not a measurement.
{"what": "Decomposition of NbBr5 in the gas", "formula": "NbBr5", "about": "The first step by which one uncharged molecule falls into two, in the gas, which competes with atomic layer deposition. Routes of several steps, chains of radicals, reactions between molecules and those on surfaces weren't searched, and any of them can be far faster. The molecule is a precursor, a co-reactant or a possible by-product of a cycle that deposits a conductor, and may never have been made. Formulas show which atoms are joined, and no multiple bonds.", "method": {"program": "The DFT code, in Gaussian basis sets, with all electrons and scalar relativity (X2C), but for the values that are marked as in plane waves.", "search": "The learned potential OrbMol-v2 searched each species' shapes, conformers and spins. It also ranked the breaking of every bond outside a ring, and the usual eliminations, in which an atom or group moves through a ring of up to six to another that then leaves. It sought the saddles of up to six with low products. DFT followed the loss of each ligand from a metal, and what the potential found likeliest of the rest. Retro-ene steps, those that break two bonds of a ring, and most within one alkyl group weren't searched.", "structures": "The lowest few forms of each low spin, and the saddles, were relaxed in PBE0-D3(BJ), which also gave the harmonic vibrations. That used x2c-TZVPPall on C and H, and the energies' basis on other atoms.", "energies": "Single points on those structures, each with a search for lower electronic states, in x2c-TZVPPall (quadruple zeta from K on) with added diffuse functions, and with no counterpoise correction. Open shells are unrestricted, and so is a singlet where that lowers it. Each species has the spin that is lowest in ωB97M-V, which is the main method, and a saddle has the molecule's. ωB97M(2) is a double hybrid, which can fail badly for a partly filled d shell.", "CCSD(T)": "On restricted Hartree–Fock orbitals, in x2c-TZVPPall, plus MP2's change on going to x2c-QZVPPall with added diffuse functions. Hf to Hg instead have cc-pwCVTZ-PP and cc-pwCVQZ-PP, with core potentials. The valence is correlated, with any shells just under it. It isn't extrapolated to a complete basis.", "plane_waves": "Four functionals that are used on metals' surfaces are shown for comparison, and enter no rate. They are PAW single points on the same structures and spins, with 10 Å or more between periodic images, and cutoffs centred on 510 or 570 eV. RPBE has no dispersion, and optB88-vdW is close kin to rev-vdW-DF2, so their agreement shows little.", "thermal_terms": "An ideal gas of rigid rotors with unscaled harmonic vibrations, in one conformer. The entropy of modes under about 100 cm⁻¹ is damped by Grimme's formula. All the methods share these terms, and the spin–orbit shift.", "charges_and_bond_orders": "Intrinsic charges come from the DFT code's own form of intrinsic atomic orbitals, and bond orders are Wiberg–Mayer indices in similar orbitals.", "rates": "A channel with a saddle has transition-state theory's rate, with no tunnelling. One without is a rough ceiling, as no path was calculated: the equilibrium constant, times the rate at which its products would rejoin at every collision of hard spheres 5 Å across. That ceiling and kT/h cap every channel. A barrier to rejoining, a change of spin or the need to line up can make the real rate lower by powers of ten. Each is then slowed to 100 Pa of N2 by Lindemann and Hinshelwood's formula, with strong collisions and harmonic states. They're forward rates alone, and an error of 10 kJ/mol changes one 8-fold at 300 °C. The shared entropies' error can be tenfold too, and isn't in the spread."}, "check_against_measurements": "On 30 measured transition metals' bond enthalpies (nearly all to F, Cl or methyl, and none of them to Zr or Hf), ωB97M-V is off by a mean of 18 kJ/mol (4.8%), and passes the marks that were set beforehand. On 19 measured enthalpies of splitting dimers (halides of Li, Na, K, Al, Ga, In, Sn and Fe, and Al2Me6), ωB97M-V is off by a mean of 5 kJ/mol (3.1%), and passes the marks that were set beforehand. Its cases on iron's chlorides hadn't all given a value. Those had too few cases like this molecule's fastest channel to check it. Against 5 measured rates of silanes' and aluminium alkyls' eliminations at high pressure, the rates were off by a mean factor of 18.1 in ωB97M-V, 19.8 in PBE0-D3(BJ) and 86.0 in r²SCAN-D4. As free-energy barriers, in ωB97M-V, 8 differences between them of over 0.2 eV (0.68 on average) were 29% off, and 100% had the right sign. So ωB97M-V missed our pass mark (tenfold, with differences under 50% off and 85% right in sign). No transition metal's rate was checked, nor the slowing at low pressure.", "searched": {"starts_of_the_molecule": 20, "channels_ranked_by_the_learned_potential": 2, "saddles_sought": 0, "saddles_that_it_found": 0}, "doubts": ["Some of these results are doubtful; see the notes after them."], "channels": [{"reaction": "NbBr5 → NbBr4 + Br", "how": "a ligand leaves the metal", "products_less_the_molecule": {"enthalpy_at_298_K_kJ_per_mol": {"ωB97M-V": 180.8, "PBE0-D3(BJ)": 210.6, "r²SCAN-D4": 229.8, "ωB97M(2)": 212.9, "CCSD(T)": 207.6}, "agreement": "They agree on its sign, and span 49 kJ/mol, or 27% of ωB97M-V's.", "the_same_in_plane_waves": {"rev-vdW-DF2": 248.6, "r²SCAN+rVV10": 236.6, "optB88-vdW": 245.7, "RPBE": 203.0}, "spin–orbit_shift_within_those_kJ_per_mol (self-consistent two-component PBE0's)": -14.8, "PBE0-D3(BJ)_entropy_at_298_K_and_1_bar_J_per_mol_K": 145}, "ceiling_on_the_forward_rate_at_300_°C": {"log10_per_s_in_100_Pa_of_N2": {"ωB97M-V": -0.4, "PBE0-D3(BJ)": -2.6, "r²SCAN-D4": -4.1, "ωB97M(2)": -2.8, "CCSD(T)": -2.4}, "in_ωB97M-V": {"at_high_pressure": {"log10_per_s": 0.6, "Arrhenius_energy_kJ_per_mol": 177, "log10_of_the_prefactor_per_s": 16.8}, "log10_of_the_share_of_10_Pa_of_this_reactant_that_this_step_alone_would_split_at_equilibrium": -2.5}}}], "oligomers": {"Nb2Br10 → 2 NbBr5": {"enthalpy_at_298_K_kJ_per_mol": {"ωB97M-V": 53.7, "PBE0-D3(BJ)": 55.1, "r²SCAN-D4": 38.1, "ωB97M(2)": 70.4}, "agreement": "They agree on its sign, and span 32 kJ/mol, or 60% of ωB97M-V's.", "the_same_in_plane_waves": {"rev-vdW-DF2": 40.7, "r²SCAN+rVV10": 50.0, "optB88-vdW": 47.9, "RPBE": -35.5}, "spin–orbit_shift_within_those_kJ_per_mol (self-consistent two-component PBE0's)": -0.8, "PBE0-D3(BJ)_entropy_at_298_K_and_1_bar_J_per_mol_K": 194}, "log10_of_the_share_of_formula_units_that_are_single_in_10_Pa": {"100 °C": {"ωB97M-V": 0.0, "PBE0-D3(BJ)": 0.0, "r²SCAN-D4": 0.0, "ωB97M(2)": 0.0}, "200 °C": {"ωB97M-V": 0.0, "PBE0-D3(BJ)": 0.0, "r²SCAN-D4": 0.0, "ωB97M(2)": 0.0}, "300 °C": {"ωB97M-V": 0.0, "PBE0-D3(BJ)": 0.0, "r²SCAN-D4": 0.0, "ωB97M(2)": 0.0}, "400 °C": {"ωB97M-V": 0.0, "PBE0-D3(BJ)": 0.0, "r²SCAN-D4": 0.0, "ωB97M(2)": 0.0}}}, "these_channels_together": {"conditions": "10 Pa of the vapour in 100 Pa of N2. In ωB97M-V at 300 °C the fastest is NbBr5 → NbBr4 + Br, which has only a ceiling. Each channel is weighted by the share of the formula units that are in its reactant.", "fastest_of_them_at_300_°C": "the same in every method", "log10_of_the_ceiling_on_the_forward_rate_per_s": {"100 °C": {"ωB97M-V": -8.2, "PBE0-D3(BJ)": -12.3, "r²SCAN-D4": -14.9, "ωB97M(2)": -12.6, "CCSD(T)": -11.8}, "200 °C": {"ωB97M-V": -3.3, "PBE0-D3(BJ)": -6.2, "r²SCAN-D4": -8.3, "ωB97M(2)": -6.5, "CCSD(T)": -5.9}, "300 °C": {"ωB97M-V": -0.4, "PBE0-D3(BJ)": -2.6, "r²SCAN-D4": -4.1, "ωB97M(2)": -2.8, "CCSD(T)": -2.4}, "400 °C": {"ωB97M-V": 1.4, "PBE0-D3(BJ)": -0.3, "r²SCAN-D4": -1.5, "ωB97M(2)": -0.4, "CCSD(T)": -0.1}}, "spread_across_methods_in_powers_of_ten": {"100 °C": 6.7, "200 °C": 5.0, "300 °C": 3.7, "400 °C": 2.8}, "°C_at_which_the_ceiling_on_the_forward_rate_reaches_0.01_per_s": {"ωB97M-V": 240, "PBE0-D3(BJ)": 325, "r²SCAN-D4": 375, "ωB97M(2)": 330, "CCSD(T)": 315}, "°C_at_which_NbBr5 → NbBr4 + Br_alone_would_split_1%_of_10_Pa_of_its_reactant_at_equilibrium": {"ωB97M-V": 335, "PBE0-D3(BJ)": 440, "r²SCAN-D4": 505, "ωB97M(2)": 445, "CCSD(T)": 430}}, "species": [{"species": "NbBr5", "spin_in_ωB97M-V": "singlet", "in_PBE0-D3(BJ)": {"ligands": [{"ligand": "Br", "count": 2, "distances_Å": {"Nb–Br": [2.468]}, "summed_bond_order": 0.98, "intrinsic_charge_e": -0.26}, {"ligand": "Br", "count": 3, "distances_Å": {"Nb–Br": [2.417]}, "summed_bond_order": 1.09, "intrinsic_charge_e": -0.19}], "centre's_charge_e": {"intrinsic": 1.08, "Bader": 2.16}, "dipole_moment_D": 0.01, "highest_filled_level_eV": -8.23, "orbital_gap_eV": 3.97, "zero_point_energy_kJ_per_mol": 11.9, "entropy_at_298_K_J_per_mol_K": 443, "atoms_Å": "Nb 0.000 0.000 0.000; Br 0.442 2.345 0.629; Br -0.443 -2.344 -0.631; Br -2.108 0.082 1.181; Br 2.007 -0.691 1.157; Br 0.102 0.609 -2.337"}}, {"species": "Nb2Br10", "spin_in_ωB97M-V": "singlet", "in_PBE0-D3(BJ)": {"ligands": [{"ligand": "Br", "count": 4, "distances_Å": {"Nb–Br": [2.457]}, "summed_bond_order": 1.01, "intrinsic_charge_e": -0.23}, {"ligand": "Br", "count": 4, "distances_Å": {"Nb–Br": [2.412]}, "summed_bond_order": 1.13, "intrinsic_charge_e": -0.16}, {"ligand": "Br, bridging", "count": 2, "distances_Å": {"Nb–Br": [2.715, 2.715]}, "summed_bond_order": 0.94, "intrinsic_charge_e": -0.28}], "distances_from_the_first_centre_to_the_others_Å": [4.191], "first_centre's_charge_e": {"intrinsic": 1.05, "Bader": 2.19}, "atoms_Å": "Nb 0.000 0.000 0.000; Br 1.905 1.177 1.011; Br 0.519 0.756 -2.231; Br -2.174 -0.939 -0.655; Br 1.069 -2.159 0.125; Br -1.364 2.312 0.404; Nb -2.228 1.968 2.955; Br -0.054 2.907 3.609; Br -2.747 1.212 5.186; Br -4.133 0.791 1.943; Br -3.296 4.127 2.830; Br -0.864 -0.344 2.551"}}, {"species": "NbBr4", "spin_in_ωB97M-V": "doublet", "spins_relaxed_in_DFT": ["doublet"], "in_PBE0-D3(BJ)": {"ligands": [{"ligand": "Br", "count": 4, "distances_Å": {"Nb–Br": [2.41]}, "summed_bond_order": 1.09, "intrinsic_charge_e": -0.25}], "centre's_charge_e": {"intrinsic": 1.01, "Bader": 1.91}, "atoms_Å": "Nb 0.000 0.000 0.000; Br -1.236 1.702 1.178; Br -1.512 -0.934 -1.627; Br 1.931 0.764 -1.224; Br 0.817 -1.530 1.673"}}, {"species": "Br", "spin_in_ωB97M-V": "doublet"}], "relaxed_again_in_plane_waves": {"method": "From the same search, relaxed in rev-vdW-DF2 with the spin held, and with vibrations by finite differences. Its entropy is harmonic, at 1 bar, with softer modes raised to 50 cm⁻¹.", "species": [{"species": "NbBr5", "in_rev-vdW-DF2": {"spin": "singlet", "entropy_at_298_K_J_per_mol_K": 457, "wavenumbers_cm⁻¹_(imaginary_as_negative)": "33 33 98 98 111 111 116 183 228 284 304 304"}}, {"species": "Nb2Br10", "in_rev-vdW-DF2": {"spin": "singlet", "entropy_at_298_K_J_per_mol_K": 743, "wavenumbers_cm⁻¹_(imaginary_as_negative)": "27 30 31 32 57 58 60 62 75 81 86 96 98 106 109 114 117 122 134 143 154 155 211 214 259 271 271 273 293 298"}}]}, "notes_on_the_results": {"doubts": ["ωB97M-V's energy of NbBr5 → NbBr4 + Br is 27 kJ/mol below CCSD(T)'s 224 (both electronic), so the main value is unsure."]}, "run_times": ["search over shapes, conformers and spins, with the learned potential OrbMol-v2, 3 runs (5 to 12 atoms): 16 to 58 s each on 4 vCPUs (AMD EPYC).", "rev-vdW-DF2 relaxations and vibrations in plane waves, in the DFT code (6 atoms): 661 s on 8 vCPUs (AMD EPYC).", "single points in four functionals in plane waves, in the DFT code, 4 runs (1 to 6 atoms): 87 to 273 s each on 8 vCPUs (AMD EPYC).", "rev-vdW-DF2 relaxations and vibrations in plane waves, in the DFT code (12 atoms): 768 s on 16 vCPUs (AMD EPYC).", "single points in four functionals in plane waves, in the DFT code, 2 runs (12 atoms): 85 to 99 s each on 16 vCPUs (AMD EPYC).", "PBE0-D3(BJ) relaxations and vibrations, in the DFT code, 2 runs (5 to 6 atoms): 609 to 2,098 s each on 8 vCPUs (AMD EPYC).", "single points in four functionals, with PBE0's charges and bond orders, in the DFT code, 2 runs (5 to 6 atoms): 191 to 365 s each on 8 vCPUs (AMD EPYC).", "survey of the ways to fall apart, with the learned potential OrbMol-v2 (6 atoms): 33 s on 4 vCPUs (AMD EPYC).", "PBE0 single points without and with spin–orbit coupling, in the DFT code, 3 runs (2 to 6 atoms): 3 to 269 s each on 4 vCPUs (AMD EPYC).", "CCSD(T) in a triple-zeta basis, and MP2 in a quadruple-zeta one, in the DFT code, 2 runs (5 to 6 atoms): 234 to 1,335 s each on 16 vCPUs (AMD EPYC).", "PBE0-D3(BJ) relaxations and vibrations, in the DFT code (12 atoms): 836 s on 16 vCPUs (AMD EPYC).", "single points in four functionals, with PBE0's charges and bond orders, in the DFT code (12 atoms): 308 s on 16 vCPUs (AMD EPYC).", "PBE0 single points without and with spin–orbit coupling, in the DFT code (12 atoms): 28 s on 16 vCPUs (AMD EPYC).", "PBE0-D3(BJ) relaxations and vibrations, in the DFT code (1 atoms): 6 s on 4 vCPUs (AMD EPYC).", "single points in four functionals, with PBE0's charges and bond orders, in the DFT code (1 atoms): 5 s on 4 vCPUs (AMD EPYC).", "CCSD(T) in a triple-zeta basis, and MP2 in a quadruple-zeta one, in the DFT code (1 atoms): 4 s on 4 vCPUs (AMD EPYC)."]}